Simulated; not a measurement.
{"formula": "Th2Se5", "space_group": "Pbcn", "property": "relaxed structure and ground state", "method": {"name": "B3LYP", "program": "dft", "in_general": "The crystal is relaxed with density functional theory in a plane-wave PAW code, using B3LYP, a hybrid functional that was fitted to molecules, with a fifth of exact exchange, with spin. DFT starts from a learned potential's guess (PET-MAD or PET-OMat) where that lies near the starting structure, and from the starting structure too where the guess goes far. A few collinear magnetic orders are tried wherever a moment survives, and the relaxation keeps the starting symmetry unless such an order lowers it. All this is at 0 K, for perfectly ordered crystals, without zero-point energy, spin–orbit coupling, a Hubbard U or long-range dispersion forces. Here r²SCAN relaxes each crystal first and searches its magnetic orders. B3LYP then relaxes it again on a coarser k-mesh, and its energy is corrected to the usual mesh by the change that r²SCAN shows between the two. In HSE06, where we tested it, that leaves an error of about 2 meV per atom in an insulator, and up to 20 in a metal. Where both functionals give a crystal no moments and a gap of over 0.15 eV, and r²SCAN shows that the coarser mesh displaces its structure, that is corrected in the same way."}, "notes": ["Thorium has no stable isotope, so this crystal is radioactive."], "values": {"volume_Å3_per_atom": 25.8, "density_g_per_cm3": 7.9, "formation_energy_eV_per_atom": -1.708, "band_gap_eV": 1.96, "least_direct_gap_eV": 1.99, "magnetic_order": "none"}, "structure": {"cell": {"a": 8.161, "b": 10.833, "c": 8.169}, "sites": [["Th", "8d", 0.2666, 0.1482, -0.0181], ["Se", "4c", 0, 0.7497, 0.25], ["Se", "8d", 0.1083, 0.1008, 0.3567], ["Se", "8d", 0.1334, 0.3918, 0.1138]], "relaxed_in": "B3LYP", "starting_structure": "a measured one from the Crystallography Open Database", "before_relaxation": {"space_group": "Pbcn", "cell": {"a": 7.922, "b": 10.715, "c": 7.938}, "sites": [["Th", "8d", 0.245, 0.147, 0.007], ["Se", "4c", 0, 0.755, 0.25], ["Se", "8d", 0.1, 0.112, 0.372], ["Se", "8d", 0.14, 0.4, 0.129]]}}, "measured": ["Measured at an unlisted temperature: a = 7.922 Å, b = 10.715 Å and c = 7.938 Å (Zeitschrift für Kristallographie 214, 341, 1999; COD 8103517). The relaxed volume is 7.2% larger. In the measured cell, the relaxed fractional coordinates put every atom within 0.27 Å of its measured place. One Th atom's nearest neighbours in the measured crystal include Se at 2.92 Å, and in the relaxed one those two lie 3.37 Å apart."], "notes_on_the_results": {"notes": ["Relaxed Th₂Se₅: space group Pbcn, 28 atoms in the primitive cell, 25.80 Å³ per atom, 7.90 g/cm³", "Neighbours: Th has 10 Se at 3.05 to 3.37 Å. Se1 has 4 Th (2 at 3.09 and 2 at 3.10 Å). Se2 has 2 Se at 2.48 and 2.98 Å and 4 Th at 3.08 to 3.37 Å. Se3 has 2 Se at 2.98 and 3.11 Å and 4 Th at 3.05 to 3.15 Å.", "DFT ends in this structure both from the starting structure and from a learned potential's guess. Those two relaxations were in r²SCAN, from whose result B3LYP went on.", "Formation energy: −1.708 eV per atom, from fcc Th (space group Fm-3m) and trigonal Se (space group P3_121).", "Magnetism: no moments.", "r²SCAN had relaxed the crystal to 24.72 Å³ per atom.", "Band gap (B3LYP): 1.96 eV, indirect, from a point near k = (0.43, 0.49, 0.08) to a point near k = (0.25, 0, 0.25). The least direct gap is 1.99 eV, at the zone-boundary point k = (0.5, 0, 0). On this structure r²SCAN's gap is 1.25 eV, and its least direct gap is 1.29 eV. Here k is in the reciprocal axes of the conventional cell."]}, "run_times": {"this_calculation": ["The learned potential PET-MAD, first guess at the structure, which DFT may not use (28 atoms): 11 s on 4 vCPUs (Intel Xeon).", "r²SCAN single point, 5 runs (28 atoms): from 17 s (64 k-points) to 61 s (3×3×3 k-mesh, spin-polarised) on 16 vCPUs, summing to 3.0 min.", "r²SCAN single point, 2 runs (28 atoms, 8 k-points): 25 to 39 s each on 4 vCPUs (Intel Xeon).", "r²SCAN relaxation, 3 runs (28 atoms): from 25 s (3×3×3 k-mesh, 7 steps) to 36 s (72 k-points, 5 steps) on 16 vCPUs (AMD EPYC), summing to 95 s.", "r²SCAN relaxation, 2 runs (28 atoms, 8 k-points): 28 s (6 steps) and 76 s (5 steps) on 4 vCPUs.", "B3LYP relaxation (28 atoms, 8 k-points, 6 steps): 4.7 min on 16 vCPUs (Intel Xeon).", "B3LYP single point (28 atoms, 8 k-points): 38 s on 32 vCPUs (Intel Xeon).", "r²SCAN single point with band energies, 6 runs (28 atoms, 3×3×3 k-mesh): from 16 s (bands at 33 k-points) to 79 s (bands at 49 k-points) on 16 vCPUs, summing to 4.0 min.", "B3LYP single point with band energies (28 atoms, 3×3×3 k-mesh, bands at 5 k-points): 93 s on 32 vCPUs (AMD EPYC).", "Together these used 4.9 vCPU-hours."]}}